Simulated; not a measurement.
{"formula": "ZrCu2Zn10", "space_group": "Fmmm", "property": "plasma frequency and Fermi velocity", "method": {"name": "r²SCAN", "program": "The DFT code and BoltzTraP2 26.3.1", "known_error": "In our tests on 28 metals, its plasma frequencies missed the measured ones by 13% in the median and were mostly too high, most of all in the magnets Fe and FeSn, at 1.7 and 2.6 times the measured."}, "notes": ["BoltzTraP2 interpolated the bands from 1323 irreducible k-points. The sums over the Fermi surface are at 300 K, without spin–orbit coupling. The plasma frequency is Drude's, unscreened. All electrons are taken to have one mean free path λ, which isn't calculated. Correlations that make electrons heavier are left out."], "structure": {"cell": {"a": 4.986, "b": 12.133, "c": 12.144}, "sites": [["Zr", "4a", 0, 0, 0], ["Cu", "8e", 0.25, 0.25, 0], ["Zn", "8d", 0.25, 0, 0.25], ["Zn", "16m", 0, 0.1087, 0.3951], ["Zn", "16m", 0, 0.1776, 0.1705]], "relaxed_in": "r²SCAN", "starting_structure": "a calculated one from the Alexandria database"}, "values": {"plasma_frequency_eV": 5.06, "rms_fermi_velocity_1e5_m_per_s": 7.59, "resistivity_times_mean_free_path_1e-16_ohm_m2": 15.6, "lowest_plasma_frequency_eV": 4.48, "highest_plasma_frequency_eV": 5.98, "resistivity_times_mean_free_path_along_best_axis_1e-16_ohm_m2": 11.8, "resistivity_times_mean_free_path_along_worst_axis_1e-16_ohm_m2": 18.9}, "ground_state": {"method": "r²SCAN", "program": "dft", "energy_above_hull_meV_per_atom": 3, "magnetic_order": "none"}, "notes_on_the_results": {"notes": ["The plasma frequency is 5.98 eV along a, 4.57 along b and 4.48 along c, with a root mean square of 5.06. On their own k-mesh, these sums have 0.24 states per eV and atom at the Fermi level.", "The resistivity times λ is 11.8 × 10⁻¹⁶ Ω m² along a, 18.3 along b and 18.9 along c, with a harmonic mean of 15.6."]}, "run_times": {"this_property": ["r²SCAN single point with band energies, 7 runs (13 atoms, 256 k-points): from 9 s (bands at 82 k-points) to 40 s (bands at 1,323 k-points) on 16 vCPUs (AMD EPYC), summing to 2.8 min.", "BoltzTraP2, band interpolation and Boltzmann transport, 4 runs (13 atoms, 6 bands): from 9 s (82 irreducible k-points) to 14 s (1,323 irreducible k-points) on 4 vCPUs (Intel Xeon), summing to 42 s.", "Together these used 47 vCPU-minutes."]}}